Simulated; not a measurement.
{"formula": "LaIn8", "space_group": "I4/mmm", "property": "orbital make-up of the electronic states", "method": {"name": "r²SCAN, with Löwdin's projections of the states", "program": "our DFT code", "known_error": "In our tests on 61 crystals, our DFT code and VASP agreed within 0.05 eV on a centre and 1 point on a share nine times in ten, but another choice of orbitals often changes a share by 10 to 60% of itself, and typically moves a centre by 0.1 eV, or by 0.3 for an early metal's d and 0.7 for a metal's p."}, "notes": ["Our DFT code projects the states on free atoms' orbitals, made orthogonal by Löwdin's method, and our own script averages over energy, so counts and shares are approximate.", "A shell's centre is the mean energy of the middle 80% of its filled states, over all its element's atoms, and its marks are the means around their 10% and 90% points. Its count includes its share of the bonds, so a formally empty shell has one too.", "Energies are from the Fermi level, and states are counted down to −12 eV, or −17 for La 5d, In 5s and In 5p. A shell may have gaps between its marks, so its centre is a mean and needn't be a level. Weight in a distant band can pull a mark far out, and the centre too.", "Densities of states are of both spins, and are converged to about 5%, except beside narrow peaks and in dips. Those at the Fermi level are averaged over about 0.1 eV, so beside a steep edge they take in its tail.", "The rest of the states lies in shells that aren't named, such as most elements' outer s, or in no orbital, as between the atoms. Most metals' empty p shells aren't projected on, so their neighbours' counts and shares take in part of that weight.", "The d shell of La is wide enough to take in part of the neighbours' states, so its weight in the filled states and at the Fermi level can be too high.", "The f shell of La is empty in the free atom, so its count is mixed in from other states, and its weight in the filled states and at the Fermi level depends much on the projection.", "These states are calculated without spin–orbit coupling, which would split In 5p."], "values": {"filled_shells": {"La 5d": {"electrons_per_atom": 2.2, "centre_eV": -2.4, "lower_mark_eV": -5.8, "upper_mark_eV": -0.4}, "La 4f": {"electrons_per_atom": 0.2, "centre_eV": -1.01, "lower_mark_eV": -3.3, "upper_mark_eV": -0.1}, "In 5s": {"electrons_per_atom": 1.2, "centre_eV": -4.88, "lower_mark_eV": -8.5, "upper_mark_eV": -1.3}, "In 5p": {"electrons_per_atom": 1.8, "centre_eV": -3.45, "lower_mark_eV": -7.8, "upper_mark_eV": -0.6}}, "states_at_the_fermi_level_per_eV_per_atom": 0.54, "mean_states_per_eV_per_atom_in_ranges_from_the_fermi_level": {"−1.5 to 0 eV": 0.42, "−0.3 to 0 eV": 0.47, "0 to 0.3 eV": 0.51, "0 to 1.5 eV": 0.7}, "shares_at_the_fermi_level_percent": {"In 5p": 56, "In 5s": 21, "La 5d": 15, "La 4f": 4, "the rest": 4}, "states_at_the_fermi_level_per_eV_per_atom_of_its_element": {"La 5d": 0.73, "La 4f": 0.2, "In 5s": 0.13, "In 5p": 0.34}}, "structure": {"cell": {"a": 9.994, "c": 4.806}, "sites": [["La", "2a", 0, 0, 0], ["In", "8h", 0.3232, 0.3232, 0], ["In", "8i", 0.3431, 0, 0]], "relaxed_in": "r²SCAN", "starting_structure": "a calculated one from the Alexandria database"}, "ground_state": {"method": "r²SCAN", "program": "our DFT code", "energy_above_hull_meV_per_atom": 60, "magnetic_order": "none"}, "notes_on_the_results": {"notes": ["Within 1.5 eV of the Fermi level the density of states, per eV and atom and averaged over about 0.1 eV, is highest (1.09) at the upper end of that range. Within 1.5 eV of the Fermi level it is lowest (0.33) at −0.55 eV."]}, "run_times": {"this_property": ["Our DFT code, r²SCAN single point with density of states (9 atoms, 8×8×8 k-mesh, 15×15×15 k-mesh for the density of states): 32 s on 16 vCPUs (AMD EPYC)."]}}